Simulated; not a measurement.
{"title": "Diffusion of Sc through β-W, by vacancies", "series": ["Guests in β-W, on the host's site", "Sc in elemental metals, on the host's site"], "method": "Plane-wave PAW DFT in our DFT code, in a neutral periodic cell of the ideal crystal, of fixed size, at 0 K, with no zero-point energy or spin–orbit coupling. The learned potentials PET-MAD-S 1.6 and PET-OMat-S 1.0 proposed starting structures, and give none of the values. r²SCAN relaxed them with quicker settings: a 2×2×2 k-mesh, a smearing of 0.2 eV, coarser grids, larger cores for a host's late metals, and plane waves that fade out around 390 eV. r²SCAN's energies are single points at those structures, on a 5×5×5 mesh (interpolated from a coarser one) with that cutoff at 390 eV and a search for lower electronic and magnetic states, and are extrapolated from a smearing of 0.1 eV to none. PBEsol, RPBE and optB86b-vdW gave single points on the coarse mesh, with spin only where r²SCAN has moments and with those structures stretched to each one's own lattice, and take r²SCAN's correction for the mesh.", "search": "As the barrier was high, each potential led a search of its own. In the one that is kept, the potential found 16 forms and tried 47 paths between them. Over both, r²SCAN made 48 relaxations, screened the saddles that could matter by single points, and made 20 climbing-image elastic bands, from bent starts. No saddle's vibrations were calculated. The search allows one vacancy, within 5.1 Å of the guest, and at most one host atom on a wrong site, so it leaves out clusters of vacancies. This is diffusion through the perfect lattice, while in a real film grain boundaries are often much faster.", "definitions": "The migration barrier is the highest saddle of the lowest path found on which the guest can travel without end, over the defect's lowest form. The pair has to travel as a whole, so the vacancy must also get round the guest, or leave it and come back. A binding energy is positive where the two attract. The activation energies are the highest saddle over the lone guest on its site, with and without the cost of making the vacancy, and hold at low temperature while few guests are paired. But where a vacancy costs less than the binding energy, most guests on these sites are paired in equilibrium, so the one with equilibrium vacancies counts from the pair, and equals the migration barrier. Clusters aren't allowed for. A guest that prefers another sort of site has to pay that difference too. A removed host atom joins the host. A relaxation volume is by how much the defect would swell a free crystal, and directions are on the conventional cell's three axes.", "known_errors": "Against measurements, the main method's activation energies were 7% off on average (0.23 eV, and at worst 32% too low, for Pt in Pt) for self-diffusion in 9 metals, and 6% off on average (0.22 eV, and at worst 17% too high, for Al in Zr) for 14 solutes in Ni, W, Ti and Zr. Differences between guests in one host were off by 0.28 eV, which is 74% of their mean size, and 10 of the 11 over 0.3 eV had the right sign. That misses our mark for the differences. The barrier wasn't checked apart from the other terms. In tests, a final mesh 1.6 times as dense moved 9 barriers by 0.01 eV on average (0.4% of their size, and 0.03 eV at most), and 21 vacancies' formation energies by 0.03 eV on average (1.4% of their size, and 0.13 eV at most). Cells of twice the size moved 14 barriers by 0.09 eV on average (3.0% of their size, and 0.39 eV at most), and 12 vacancies' formation energies by 0.07 eV on average (2.3% of their size, and 0.29 eV at most). VASP in our DFT code's place moved 7 barriers by 0.01 eV on average (0.3% of their size, and 0.02 eV at most), and 4 vacancies' formation energies by 0.01 eV on average (0.3% of their size, and 0.02 eV at most). The search can miss a lower path or form. Of 53 routes that a test searched again, twice as hard and with other potentials, 4 ended with a saddle or a resting form over 0.1 eV lower, and 2 with one that much higher, by up to 23% of the barrier. Binding energies are less sure in proportion. The denser mesh moved 7 of them by 0.03 eV on average (9% of their size, and 0.06 eV at most), and the larger cells moved 10 by 0.04 eV (10%, and 0.14 eV at most).", "host": {"name": "β-W", "structure": "A15 (the β phase)", "space_group": "Pm-3n (223)", "r²SCAN lattice constants, Å": [5.054, 5.054, 5.054], "r²SCAN bulk modulus, GPa": 314, "supercell": "128 sites, at least 14.29 Å from their images"}, "values": {"migration barrier, eV": {"r²SCAN": 3.63, "PBEsol": 3.49, "RPBE": 3.45, "optB86b-vdW": 3.42}, "vacancy's formation energy, eV": {"r²SCAN": 3.76, "PBEsol": 3.75, "RPBE": 3.47, "optB86b-vdW": 3.61}, "activation energy with equilibrium vacancies, eV": {"r²SCAN": 6.67, "PBEsol": 6.55, "RPBE": 6.22, "optB86b-vdW": 6.38}, "binding energy of the lowest pair, eV": {"r²SCAN": 0.73, "PBEsol": 0.7, "RPBE": 0.7, "optB86b-vdW": 0.65}, "activation energy at a fixed concentration of vacancies, eV": {"r²SCAN": 2.91, "PBEsol": 2.8, "RPBE": 2.75, "optB86b-vdW": 2.77}, "the path's highest hop that moves the guest": {"in which": "the guest moves 3.09 Å", "its top over the lowest pair, eV": {"r²SCAN": 3.63, "PBEsol": 3.49, "RPBE": 3.45, "optB86b-vdW": 3.42}}, "directions": "That barrier is for travel along [0 1 0] or any equivalent. A vacancy that goes further than 5.1 Å from the guest wasn't tried, and might open more directions at that barrier.", "migration barrier in all three dimensions (an upper bound), eV": {"r²SCAN": 3.8, "PBEsol": 3.56, "RPBE": 3.57, "optB86b-vdW": 3.48}, "agreement": "r²SCAN, PBEsol, RPBE and optB86b-vdW put the migration barrier from 3.42 to 3.63 eV, a spread of 6% of r²SCAN's value."}, "rates": {"about": "Each is log₁₀ of a rate in s⁻¹, as ν exp(−E/kT) with that functional's energy. ν is 5.2 THz, the frequency in a sine-shaped well of the limiting hop's r²SCAN height, length and mass. That leaves out the entropy and the number of equivalent hops, which can add two or more decades, and an error of 0.1 eV is 0.75 decades at 400 °C.", "one pair's passages over the highest saddle": {"100 °C": {"r²SCAN": -36.4, "PBEsol": -34.5, "RPBE": -33.9, "optB86b-vdW": -33.5}, "400 °C": {"r²SCAN": -14.5, "PBEsol": -13.4, "RPBE": -13.1, "optB86b-vdW": -12.9}, "800 °C": {"r²SCAN": -4.4, "PBEsol": -3.7, "RPBE": -3.5, "optB86b-vdW": -3.3}}, "one guest atom's, with equilibrium vacancies": {"100 °C": {"r²SCAN": -77.4, "PBEsol": -75.8, "RPBE": -71.3, "optB86b-vdW": -73.5}, "400 °C": {"r²SCAN": -37.2, "PBEsol": -36.3, "RPBE": -33.9, "optB86b-vdW": -35.1}, "800 °C": {"r²SCAN": -18.6, "PBEsol": -18.1, "RPBE": -16.5, "optB86b-vdW": -17.2}}}, "the lowest form, in r²SCAN": {"form": "The guest is on a site of W, 0.45 Å from its centre. Empty site: W (2.1 Å from the guest).", "guest's nearest atoms' distances, Å": {"W": [2.75, 2.75, 2.89, 3.01, 3.01, 3.01, 3.01, 3.04, 3.04, 3.27, 3.27, 3.27, 3.27]}, "guest's Bader charge, e": 1.51, "guest's Bader volume, Å³": 10.5, "guest's moment, μB": 0.0, "relaxation volume, Å³": -3.3, "atoms around the guest (x y z from it, Å)": "W -0.86 0.00 2.61; W -0.86 0.00 -2.61; W 2.89 0.00 0.00; W -0.80 -2.60 -1.29; W -0.80 -2.60 1.29; W -0.80 2.60 1.29; W -0.80 2.60 -1.29; W 1.69 -2.52 0.00; W 1.69 2.52 0.00; W 1.68 -1.26 -2.51; W 1.68 -1.26 2.51; W 1.68 1.26 -2.51; W 1.68 1.26 2.51"}, "the highest saddle, in r²SCAN": {"on a hop in which": "the guest moves 3.09 Å", "guest's nearest atoms' distances, Å": {"W": [2.5, 2.51, 2.59, 2.59, 2.75]}, "guest's Bader charge, e": 1.22, "guest's Bader volume, Å³": 10.8, "guest's moment, μB": 0.0, "relaxation volume, Å³": -1.0, "atoms around the guest (x y z from it, Å)": "W 0.74 1.96 -1.37; W -1.96 -0.74 1.37; W 2.04 -0.73 -1.41; W 0.73 -2.04 1.41; W -1.95 1.95 0.00; W 0.67 2.96 1.24; W -2.96 -0.67 -1.24; W 3.13 -0.68 1.25; W 0.68 -3.13 -1.25"}, "path": {"about": "Energies here are r²SCAN's with the quicker settings, over form A, which is the lowest with the final ones. These hops can be repeated without end, and each round advances the guest by 2.53 Å along [0 1 0] on average.", "forms": {"A": {"energy, eV": 0.0, "form": "The guest is on a site of W, 0.45 Å from its centre. Empty site: W (2.1 Å from the guest)."}, "B": {"energy, eV": 1.13, "form": "The guest is on a site of W, 0.18 Å from its centre. Empty site: W (2.6 Å from the guest)."}, "C": {"energy, eV": 0.81, "form": "The guest is on a site of W, 0.04 Å from its centre. Empty site: W (4.7 Å from the guest)."}, "D": {"energy, eV": 1.17, "form": "The guest is on a site of W, 0.01 Å from its centre. Empty site: W (3.1 Å from the guest)."}}, "hops": [{"from": "A", "to": "B", "in which": "an atom of W moves 2.93 Å", "top, eV": 3.42}, {"from": "B", "to": "C", "in which": "an atom of W moves 2.66 Å", "top, eV": 3.37}, {"from": "C", "to": "D", "in which": "an atom of W moves 2.21 Å", "top, eV": 2.92}, {"from": "D", "to": "D", "in which": "the guest moves 3.09 Å", "top, eV": 3.63}, {"from": "D", "to": "C", "in which": "an atom of W moves 2.21 Å", "top, eV": 2.92}, {"from": "C", "to": "B", "in which": "an atom of W moves 2.66 Å", "top, eV": 3.37}, {"from": "B", "to": "A", "in which": "an atom of W moves 2.93 Å", "top, eV": 3.42}]}, "run_times": ["r²SCAN relaxation of the perfect supercell, in our DFT code (128 atoms): 149 s on 16 vCPUs (AMD EPYC).", "r²SCAN single points at the full cutoff, on the fine mesh with a search for lower electronic states, and on the coarse mesh, in our DFT code, 2 runs (127 to 128 atoms): 1,585 to 1,845 s each on 16 vCPUs (AMD EPYC).", "single points in PBEsol, RPBE, optB86b-vdW, in our DFT code, 2 runs (127 to 128 atoms): 244 to 515 s each on 8 vCPUs (AMD EPYC, Intel Xeon).", "relaxations of a reference crystal or molecule in each functional, in our DFT code, 6 runs (1 to 8 atoms): 4 to 27 s each on 8 vCPUs (AMD EPYC, Intel Xeon).", "a search for forms and paths with the learned potential PET-OMat-S 1.0, which only proposes structures (127 atoms): 259 s on 8 vCPUs (Intel Xeon).", "a stretch of the search for the lowest path, which is many r²SCAN relaxations and elastic bands, in our DFT code, 2 runs (127 atoms): 341 to 522 s each on one H100.", "a search for forms and paths with the learned potential PET-MAD-S 1.6, which only proposes structures (127 atoms): 425 s on 8 vCPUs (Intel Xeon).", "r²SCAN single points at the full cutoff, on the fine mesh with a search for lower electronic states, and on the coarse mesh, in our DFT code, 5 runs (127 to 128 atoms): 42 to 62 s each on one H100.", "single points in PBEsol, RPBE, optB86b-vdW, in our DFT code, 2 runs (127 to 128 atoms): 14 to 29 s each on one H100.", "a search for single sites' forms with the learned potential PET-OMat-S 1.0, which only proposes structures, 2 runs (127 to 128 atoms): 138 to 519 s each on 4 vCPUs (AMD EPYC).", "r²SCAN relaxations of one site, in our DFT code, 2 runs (127 to 128 atoms): 537 to 580 s each on 8 vCPUs (AMD EPYC 9755, Intel Xeon)."]}